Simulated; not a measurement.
{"formula": "Ba2MnTaO6", "space_group": "I4/mmm", "property": "surface energy and band edges", "of": {"face": "(1 1 0)", "terminations": ["Ba2O2, with MnTaO4 at 1.98 Å beneath it as cut", "MnTaO4, with Ba2O2 at 1.98 Å beneath it as cut"]}, "method": {"name": "r²SCAN+U (U = 1.7 eV on Mn) on a slab, with HSE06 for the band edges that are marked so", "program": "dft", "known_error": "Magnets with a gap are untested, and on ten faces of other crystals ionisation energies were on average 0.8 eV too low in r²SCAN and 0.4 eV off in HSE06, and up to 1.7 and 1.1 too low. No slab in those tests had a U."}, "notes": ["The slab was started in the crystal's magnetic order, and no other was tried at the face.", "The band edges are the crystal's own, and leave out the face's states in the gap, which either side may hold.", "The moments are sizes, for each element's outermost atoms, however deep those lie. Each is within a sphere whose radius is about 0.4 of its atom's shortest bond, so a change in that bond at the face changes the value by that alone.", "The cut breaks 23.5 Ba–O (2.80 to 2.92 Å), 2.9 Mn–O (1.95 Å) and 2.9 Ta–O (2.01 Å) bonds per nm², for the two new faces together.", "The slab's two sides differ, so its energy and stress are their means, and any pair of numbers is in the order of the terminations.", "The slab is bare and stoichiometric. A learned potential (PET-OMat) chose its cut and starting positions, from which r²SCAN+U relaxed it, with its middle held. A reconstruction may have been missed.", "The values leave out spin–orbit coupling.", "The remaining notes are on the crystal's structure and ground state.", "In our tests on oxides, the gap in r²SCAN with a U missed measured ones by 0.5 eV on average, and was about as often too wide as too narrow.", "r²SCAN+U can choose the wrong magnetic order, or give one to a crystal that really has none."], "caution": "Some of these results are doubtful; see the notes after them.", "values": {"mean_surface_energy_J_per_m2": 1.24, "ionisation_energy_eV": [2.66, 5.47], "electron_affinity_eV": [1.62, 4.44], "ionisation_energy_hse06_eV": [3.48, 6.24], "electron_affinity_hse06_eV": [0.93, 3.69], "empty_surface_states_below_conduction_bottom_eV": 0.73, "mean_tensile_surface_stress_averaged_over_directions_N_per_m": 2.7, "outer_atoms_move_out_from_slab_middle_A": [{"O": -0.02, "Ba": -0.12}, {"Mn": 0.03, "Ta": -0.07, "O": 0.06}], "moment_within_spheres_of_topmost_atoms_μB": [{"Mn": 3.28}, {"Mn": 3.42}], "their_moment_within_spheres_in_the_crystal_μB": [{"Mn": 3.34}, {"Mn": 3.34}]}, "structure": {"cell": {"a": 5.592, "c": 8.615}, "sites": [["Ba", "4d", 0, 0.5, 0.25], ["Mn", "2a", 0, 0, 0], ["Ta", "2b", 0, 0, 0.5], ["O", "4e", 0, 0, 0.2712], ["O", "8h", 0.2462, 0.2462, 0]], "relaxed_in": "r²SCAN+U (U = 1.7 eV on Mn)", "starting_structure": "a calculated one from the Materials Project", "slab": {"atoms": 60, "thickness_A": 23.7, "surface_cell": {"a": 5.85, "b": 5.85, "gamma": 85.1}}}, "ground_state": {"method": "r²SCAN+U", "program": "dft", "energy_above_hull_meV_per_atom": 2, "magnetic_order": "antiferromagnetic"}, "notes_on_the_results": {"notes": ["In HSE06 the crystal and the slab may have their open shells in different states, so its band edges are less sure.", "In the slab's middle, the orbitals that have a U started from the crystal's own filling. Near its faces they went on from a thinner slab's, which had started from that too. The free atoms were slightly shaken. Some or all of the outer Mn ions ended in another filling than the crystal's. The outer ions' other fillings weren't searched, and one may lie lower.", "The remaining notes are on the crystal's structure and ground state.", "In rougher runs, whose k-points may differ, another magnetic order lies only 1.7 meV per Mn above the one that is given, and has a gap in r²SCAN+U that is about 0.8 eV wider."]}, "run_times": {"this_property": ["The learned potential PET-OMat, first guess at the structure, which DFT may not use (20 atoms): 18 s on 4 vCPUs (Intel Xeon).", "The learned potential PET-OMat, screening and relaxations of candidate slabs, 5 runs: from 48 s (at most 96 atoms, 1 face) to 5.9 min (at most 200 atoms, 4 faces) on 16 vCPUs, summing to 13 min.", "r²SCAN+U single point, 17 runs (spin-polarised): from 12 s (20 atoms, 5×5×5 k-mesh) to 6.7 min (60 atoms, 25 k-points, cell with vacuum) on 16 vCPUs, summing to 32 min.", "r²SCAN+U single point, 3 runs (20 atoms, spin-polarised): from 28 s (54 k-points) to 39 s (72 k-points) on 4 vCPUs (Intel Xeon), summing to 1.7 min.", "r²SCAN+U relaxation in a fixed cell, 14 runs (spin-polarised): from 36 s (20 atoms, 4×4×4 k-mesh, 5 steps) to 7.1 min (100 atoms, 12 k-points, cell with vacuum, 8 steps) on 16 vCPUs, summing to 33 min.", "r²SCAN+U single point with band energies, 4 runs (spin-polarised, cell with vacuum): from 4.4 min (60 atoms, 25 k-points, bands at 38 k-points) to 7.8 min (100 atoms, 16 k-points, bands at 20 k-points) on 16 vCPUs, summing to 25 min.", "r²SCAN+U single point with band energies (20 atoms, 32 k-points, bands at 1 k-point, spin-polarised): 17 s on 4 vCPUs (AMD EPYC).", "HSE06 single point (20 atoms, 32 k-points, spin-polarised): 24 s on 16 vCPUs (AMD EPYC).", "HSE06 single point (60 atoms, 9 k-points, spin-polarised, cell with vacuum): 2.0 h on 32 vCPUs (AMD EPYC).", "HSE06 single point (40 atoms, 9 k-points, spin-polarised, cell with vacuum): 59 min on 16 vCPUs (AMD EPYC).", "HSE06 single point, unfinished, 2 runs (60 atoms, spin-polarised, cell with vacuum): 5.0 h (6 k-points) and 20 h (4 k-points) on 16 vCPUs (AMD EPYC).", "Together these used 506 vCPU-hours.", "These runs were for 4 cuts of its faces together."]}}